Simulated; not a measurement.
{"formula": "NaHgBr3", "space_group": "P-1", "property": "spin–orbit splittings at the band edges", "method": {"name": "r²SCAN with spin–orbit coupling", "program": "dft", "known_error": "In our tests on 11 semiconductors with no atom heavier than tellurium, r²SCAN's split-off energies were typically 5% under the measured ones (in Carrier and Wei, arXiv:cond-mat/0403409), while its gaps are usually too narrow, and its spin splittings have had only one test against measurement (Sakano et al., arXiv:1205.3005)."}, "notes": ["The bands, and so the gap, were made self-consistent with spin–orbit coupling, with no atom moved.", "The crystal has an inversion, which with time reversal keeps every level twofold, so no band's spins are split.", "Coordinates of k are in the reciprocal axes of the conventional cell.", "The remaining notes are on the crystal's structure and ground state.", "The gap of a halide in r²SCAN+rVV10 is typically 25 to 35% too narrow, by our tests."], "caution": "The crystal's structure or ground state is in some doubt; see the notes after the results.", "values": {"r²SCAN_gap_without_the_coupling_eV": 2.51, "r²SCAN_gap_with_the_coupling_eV": 2.47, "valence_top_at": "near k = (−0.08, 0.23, 0.02)", "conduction_bottom_at": "Γ", "valence_spin_splitting_meV": 0, "valence_spin_splitting_coefficient_α_eV_Å": 0, "conduction_spin_splitting_meV": 0, "conduction_spin_splitting_coefficient_α_eV_Å": 0}, "structure": {"cell": {"a": 6.816, "b": 7.246, "c": 8.026, "alpha": 120.15, "beta": 96.75, "gamma": 110.46}, "sites": [["Na", "2i", 0.1592, 0.3033, 0.3526], ["Hg", "2i", 0.3805, 0.7339, 0.1898], ["Br", "2i", 0.0887, 0.8186, 0.0575], ["Br", "2i", 0.2396, 0.8112, 0.5539], ["Br", "2i", 0.4554, 0.5179, 0.769]], "relaxed_in": "r²SCAN+rVV10", "starting_structure": "a calculated one from the Alexandria database"}, "ground_state": {"method": "r²SCAN+rVV10", "program": "dft", "energy_above_hull_meV_per_atom": 36, "magnetic_order": "none"}, "notes_on_the_results": {"notes": ["Without the coupling, neither edge is a threefold level that lies clear of the other bands, so no split-off energy is given.", "The remaining notes are on the crystal's structure and ground state.", "The crystal's relaxation moved far from the starting structure.", "The crystal's strongest bonds, judged by their lengths, formed layers before its relaxation, and now form a three-dimensional network."]}, "run_times": {"this_property": ["r²SCAN single point (10 atoms, 36 k-points): 17 s on 4 vCPUs (Intel Xeon).", "r²SCAN single point (10 atoms, 150 k-points): 5 s on 16 vCPUs (AMD EPYC).", "r²SCAN single point with band energies (10 atoms, 36 k-points, bands at 125 k-points): 14 s on 16 vCPUs (Intel Xeon).", "r²SCAN single point with band energies, 2 runs (10 atoms, 36 k-points): 22 s (bands at 15 k-points) and 27 s (bands at 22 k-points) on 4 vCPUs (Intel Xeon).", "r²SCAN+SOC single point with band energies (10 atoms, 36 k-points, with a search for the band edges over many further k-points): 23 s on 16 vCPUs (Intel Xeon).", "Together these used 16 vCPU-minutes."]}}